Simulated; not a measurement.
{"formula": "MgMnPdAu", "space_group": "F-43m", "property": "magnetic ground state among collinear orders", "method": {"name": "r²SCAN", "program": "dft", "known_error": "On metals of V to Ni other than oxides and halides in our tests, it told rightly whether a magnet has a net moment or is an antiferromagnet in 82 of 96, made strong magnets' net moments 14% too large on average, and gave moments to 13 of 22 that have no magnetic order. Its competing phases and elements may have used any of our builds. Put on one zero, their energies agreed within 0.13 meV per atom in nine of ten, but about one magnetic run in fifty ended in another state."}, "notes": ["The moments are spins alone, and a site's is that within a sphere whose radius is about 0.4 of its atom's shortest bond.", "The values with spin–orbit coupling rest on a further run, with no atom moved and the spins started along c. All the others leave it out.", "Plain r²SCAN's moments in the antiferromagnetic metals that we tested were about right where the measured ones are large, but 1 to 2 μB too high where those are about 2 μB or less. Plain r²SCAN also gives moments, small or large, to many metals that have no magnetic order."], "caution": "Some of these results are doubtful; see the notes after them.", "values": {"magnetic_order": "antiferromagnetic", "kind_of_order_is_decided_in_this_method": true, "net_moment_μB_per_formula_unit": 0.0, "site_moments_μB": {"Mn": [4.23, -4.23]}, "with_spin_orbit": {"sizes_of_spin_moments_μB": {"Mn": 4.22}}, "without_it_on_the_same_k_points": {"sizes_of_spin_moments_μB": {"Mn": 4.22}}, "list_of_orders": [{"order": "the ground state's order (spins opposed in 2/3 of the Mn–Mn pairs at 4.50 Å and 1/3 at 6.36 Å)", "energy_meV_per_magnetic_atom": -25}, {"order": "spins opposed in half of the Mn–Mn pairs at 4.50 Å and all at 6.36 Å", "energy_meV_per_magnetic_atom": -17.6}, {"order": "parallel spins", "energy_meV_per_magnetic_atom": 0}, {"order": "spins opposed in 2/3 of the Mn–Mn pairs at 4.50 Å and none at 6.36 Å", "energy_meV_per_magnetic_atom": 10.7}]}, "structure": {"cell": {"a": 6.365}, "sites": [["Mg", "4a", 0, 0, 0], ["Mn", "4b", 0.5, 0.5, 0.5], ["Pd", "4c", 0.25, 0.25, 0.25], ["Au", "4d", 0.75, 0.75, 0.75]], "relaxed_in": "r²SCAN", "starting_structure": "a calculated one from the Alexandria database"}, "ground_state": {"method": "r²SCAN", "program": "dft", "energy_above_hull_meV_per_atom": 49}, "notes_on_the_results": {"notes": ["By their coarse meshes of k-points, the list's energies can be several meV off.", "Spins are opposed in 2/3 of the Mn–Mn pairs at 4.50 Å and in 1/3 at 6.36 Å.", "This is the lowest state found from four collinear starts. The list's distances and energies, per Mn, are from rougher runs with fewer k-points, on the structure relaxed from parallel spins. With the two compared states relaxed and with the full k-points, this state lies 22 meV per Mn below parallel spins.", "By our own fit to the orders' energies, the couplings compete. So a non-collinear order, which this search leaves out, is likely to be lower.", "In its magnetic order, a distortion strains the crystal by up to 1.4%, which is averaged out in the structure that is given."]}}